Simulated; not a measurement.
{"series": "A molecule breaks one of a surface atom's bonds (the etchant: H₂O; the proton's relay: H₂O; the atom's end groups: F; the atom's bonds to the solid: 3; the kind of bond: an end group's)", "what_changes": "the surface and its site", "about": "These values are gathered from the members' own records, and the series may have further members that aren't given here. A pair of members is compared in the methods that have both. The methods disagree on it if two put it in opposite orders, each by more than any stated margin, and it's otherwise too close to tell if one is within that margin. Signs are counted likewise. A percentage is null where the mean size is within the margin. Agreement between methods doesn't show that they're right.", "quantities": [{"quantity": "the barrier from the lowest earlier minimum on the surface to the saddle, in eV", "methods_and_checks": ["Plane-wave PAW DFT on slabs in VASP 6.6.1, with no zero-point terms. A learned potential proposed the structures, r²SCAN+rVV10 converged them, and any other method is a single point on those. Where 17 saddles from the same search were set against experiments, mostly for small molecules on silicon and metals, r²SCAN+rVV10's energy from the gas was off by 0.38 eV on average (70% of their mean size), and too low in 16. Against seven measured activation energies of eliminations from silanes, halodisilanes and germanes in the gas, r²SCAN+rVV10 with zero-point terms was off by 0.18 eV on average (8%), and missed our mark on the changes between like reactions (0.28 eV off, or about 100% of their mean size). On those molecules ωB97M-V (7%) and CCSD(T) (5%) met our marks. The highest step of one atom's removal didn't predict the measured activation energies of eight whole etches of Si and SiO₂, and missed our mark. Three of those, all by halogens or their atoms, had a stage for which no path to a stable product was found, and the other five were off by 0.8 eV on average (about 80%). These checks, and any counts of repeated searches, are from calculations in our DFT code, another code. The quickest 26 of 28 steps that were searched afresh in both codes had the same sort of outcome, though in one a search found only a part of the path. Their r²SCAN+rVV10 barriers and other energies differed by a mean 0.018 eV (under 2%), and by at most 0.05 eV but for two reaction energies (0.13 and 0.28 eV), whose searches probably found different products. The other 2 weren't compared. RPBE has no dispersion term, so can put a state that dispersion binds, as it does a large adsorbed molecule, far too high. The methods' agreement is therefore also counted without it. A value “on a cluster” is a hybrid's on the slab, corrected to the named method on a cluster that is cut from it, and so isn't independent of that hybrid's."], "members": [{"member": "Ge(100)-(2×1), with one F on each dimer atom; site 1; (*Ge)₂(*GeF)GeF; bond to F", "r²SCAN+rVV10": 0.31, "CCSD(T) on a cluster": 0.5, "HSE06-D3(BJ)": 0.36, "rev-vdW-DF2": 0.22, "RPBE": 0.19, "ωB97M-V on a cluster": 0.44}, {"member": "Si(100)-(2×1), with one F on each dimer atom; site 1; (*Si)₂(*SiF)SiF; bond to F", "note": "Only a part of the step has a saddle."}, {"member": "Si(110), with one F on each top Si atom; site 1; (*Si)(*SiF)₂SiF; bond to F", "note": "Its own record lists a doubt.", "r²SCAN+rVV10": 0.89, "CCSD(T) on a cluster": 0.99, "HSE06-D3(BJ)": 0.91, "rev-vdW-DF2": 0.83, "RPBE": 1.08, "ωB97M-V on a cluster": 0.94}], "agreement": {"margin": 0.03, "all methods but CCSD(T) on a cluster and RPBE and ωB97M-V on a cluster": {"on_each_member's_sign": {"agree": 2, "disagree": 0}, "on_each_pair's_order": {"agree": 1, "disagree": 0}}, "all methods": {"on_each_member's_sign": {"agree": 2, "disagree": 0}, "on_each_pair's_order": {"agree": 1, "disagree": 0}}, "HSE06-D3(BJ) against r²SCAN+rVV10": {"on_each_member's_sign": {"agree": 2, "disagree": 0}, "on_each_pair's_order": {"agree": 1, "disagree": 0}, "mean_difference": 0.035, "mean_absolute_difference_as_percent_of_the_mean_size": 5.8, "mean_absolute_difference_in_changes_between_members_as_percent_of_their_mean_size": 5.2}, "rev-vdW-DF2 against r²SCAN+rVV10": {"on_each_member's_sign": {"agree": 2, "disagree": 0}, "on_each_pair's_order": {"agree": 1, "disagree": 0}, "mean_difference": -0.075, "mean_absolute_difference_as_percent_of_the_mean_size": 12.5, "mean_absolute_difference_in_changes_between_members_as_percent_of_their_mean_size": 5.2}, "CCSD(T) on a cluster against r²SCAN+rVV10": {"on_each_member's_sign": {"agree": 2, "disagree": 0}, "on_each_pair's_order": {"agree": 1, "disagree": 0}, "mean_difference": 0.145, "mean_absolute_difference_as_percent_of_the_mean_size": 24.2, "mean_absolute_difference_in_changes_between_members_as_percent_of_their_mean_size": 15.5}, "RPBE against r²SCAN+rVV10": {"on_each_member's_sign": {"agree": 2, "disagree": 0}, "on_each_pair's_order": {"agree": 1, "disagree": 0}, "mean_difference": 0.035, "mean_absolute_difference_as_percent_of_the_mean_size": 25.8, "mean_absolute_difference_in_changes_between_members_as_percent_of_their_mean_size": 53.4}, "ωB97M-V on a cluster against r²SCAN+rVV10": {"on_each_member's_sign": {"agree": 2, "disagree": 0}, "on_each_pair's_order": {"agree": 1, "disagree": 0}, "mean_difference": 0.09, "mean_absolute_difference_as_percent_of_the_mean_size": 15.0, "mean_absolute_difference_in_changes_between_members_as_percent_of_their_mean_size": 13.8}}}, {"quantity": "the largest rise on the whole way from the reactants to the products, any desorption included, in eV", "methods_and_checks": ["Plane-wave PAW DFT on slabs in VASP 6.6.1, with no zero-point terms. A learned potential proposed the structures, r²SCAN+rVV10 converged them, and any other method is a single point on those. Where 17 saddles from the same search were set against experiments, mostly for small molecules on silicon and metals, r²SCAN+rVV10's energy from the gas was off by 0.38 eV on average (70% of their mean size), and too low in 16. Against seven measured activation energies of eliminations from silanes, halodisilanes and germanes in the gas, r²SCAN+rVV10 with zero-point terms was off by 0.18 eV on average (8%), and missed our mark on the changes between like reactions (0.28 eV off, or about 100% of their mean size). On those molecules ωB97M-V (7%) and CCSD(T) (5%) met our marks. The highest step of one atom's removal didn't predict the measured activation energies of eight whole etches of Si and SiO₂, and missed our mark. Three of those, all by halogens or their atoms, had a stage for which no path to a stable product was found, and the other five were off by 0.8 eV on average (about 80%). These checks, and any counts of repeated searches, are from calculations in our DFT code, another code. The quickest 26 of 28 steps that were searched afresh in both codes had the same sort of outcome, though in one a search found only a part of the path. Their r²SCAN+rVV10 barriers and other energies differed by a mean 0.018 eV (under 2%), and by at most 0.05 eV but for two reaction energies (0.13 and 0.28 eV), whose searches probably found different products. The other 2 weren't compared. RPBE has no dispersion term, so can put a state that dispersion binds, as it does a large adsorbed molecule, far too high. The methods' agreement is therefore also counted without it. A value “on a cluster” is a hybrid's on the slab, corrected to the named method on a cluster that is cut from it, and so isn't independent of that hybrid's."], "members": [{"member": "Ge(100)-(2×1), with one F on each dimer atom; site 1; (*Ge)₂(*GeF)GeF; bond to F", "note": "It includes the relay's own desorption.", "r²SCAN+rVV10": 1.71, "CCSD(T) on a cluster": 1.4, "HSE06-D3(BJ)": 1.46, "rev-vdW-DF2": 1.52, "RPBE": 0.57, "ωB97M-V on a cluster": 1.52}, {"member": "Si(100)-(2×1), with one F on each dimer atom; site 1; (*Si)₂(*SiF)SiF; bond to F", "note": "Its own record lists a doubt. It includes the relay's own desorption.", "r²SCAN+rVV10": 1.48, "CCSD(T) on a cluster": 1.27, "HSE06-D3(BJ)": 1.25, "rev-vdW-DF2": 1.33, "RPBE": 0.46, "ωB97M-V on a cluster": 1.34}, {"member": "Si(110), with one F on each top Si atom; site 1; (*Si)(*SiF)₂SiF; bond to F", "note": "Its own record lists a doubt. It includes the relay's own desorption.", "r²SCAN+rVV10": 1.36, "CCSD(T) on a cluster": 1.05, "HSE06-D3(BJ)": 1.14, "rev-vdW-DF2": 1.21, "RPBE": 1.08, "ωB97M-V on a cluster": 1.18}], "agreement": {"margin": 0.03, "all methods but CCSD(T) on a cluster and RPBE and ωB97M-V on a cluster": {"on_each_member's_sign": {"agree": 3, "disagree": 0}, "on_each_pair's_order": {"agree": 3, "disagree": 0}}, "all methods": {"on_each_member's_sign": {"agree": 3, "disagree": 0}, "on_each_pair's_order": {"agree": 1, "disagree": 2}}, "HSE06-D3(BJ) against r²SCAN+rVV10": {"on_each_member's_sign": {"agree": 3, "disagree": 0}, "on_each_pair's_order": {"agree": 3, "disagree": 0}, "mean_difference": -0.233, "mean_absolute_difference_as_percent_of_the_mean_size": 15.4, "mean_absolute_difference_in_changes_between_members_as_percent_of_their_mean_size": 8.6}, "rev-vdW-DF2 against r²SCAN+rVV10": {"on_each_member's_sign": {"agree": 3, "disagree": 0}, "on_each_pair's_order": {"agree": 3, "disagree": 0}, "mean_difference": -0.163, "mean_absolute_difference_as_percent_of_the_mean_size": 10.8, "mean_absolute_difference_in_changes_between_members_as_percent_of_their_mean_size": 11.4}, "CCSD(T) on a cluster against r²SCAN+rVV10": {"on_each_member's_sign": {"agree": 3, "disagree": 0}, "on_each_pair's_order": {"agree": 3, "disagree": 0}, "mean_difference": -0.277, "mean_absolute_difference_as_percent_of_the_mean_size": 18.2, "mean_absolute_difference_in_changes_between_members_as_percent_of_their_mean_size": 28.6}, "RPBE against r²SCAN+rVV10": {"on_each_member's_sign": {"agree": 3, "disagree": 0}, "on_each_pair's_order": {"agree": 1, "disagree": 2}, "mean_difference": -0.813, "mean_absolute_difference_as_percent_of_the_mean_size": 53.6, "mean_absolute_difference_in_changes_between_members_as_percent_of_their_mean_size": 245.7}, "ωB97M-V on a cluster against r²SCAN+rVV10": {"on_each_member's_sign": {"agree": 3, "disagree": 0}, "on_each_pair's_order": {"agree": 3, "disagree": 0}, "mean_difference": -0.17, "mean_absolute_difference_as_percent_of_the_mean_size": 11.2, "mean_absolute_difference_in_changes_between_members_as_percent_of_their_mean_size": 14.3}}}, {"quantity": "the saddle's energy from the gas, in eV", "methods_and_checks": ["Plane-wave PAW DFT on slabs in VASP 6.6.1, with no zero-point terms. A learned potential proposed the structures, r²SCAN+rVV10 converged them, and any other method is a single point on those. Where 17 saddles from the same search were set against experiments, mostly for small molecules on silicon and metals, r²SCAN+rVV10's energy from the gas was off by 0.38 eV on average (70% of their mean size), and too low in 16. Against seven measured activation energies of eliminations from silanes, halodisilanes and germanes in the gas, r²SCAN+rVV10 with zero-point terms was off by 0.18 eV on average (8%), and missed our mark on the changes between like reactions (0.28 eV off, or about 100% of their mean size). On those molecules ωB97M-V (7%) and CCSD(T) (5%) met our marks. The highest step of one atom's removal didn't predict the measured activation energies of eight whole etches of Si and SiO₂, and missed our mark. Three of those, all by halogens or their atoms, had a stage for which no path to a stable product was found, and the other five were off by 0.8 eV on average (about 80%). These checks, and any counts of repeated searches, are from calculations in our DFT code, another code. The quickest 26 of 28 steps that were searched afresh in both codes had the same sort of outcome, though in one a search found only a part of the path. Their r²SCAN+rVV10 barriers and other energies differed by a mean 0.018 eV (under 2%), and by at most 0.05 eV but for two reaction energies (0.13 and 0.28 eV), whose searches probably found different products. The other 2 weren't compared. RPBE has no dispersion term, so can put a state that dispersion binds, as it does a large adsorbed molecule, far too high. The methods' agreement is therefore also counted without it. A value “on a cluster” is a hybrid's on the slab, corrected to the named method on a cluster that is cut from it, and so isn't independent of that hybrid's."], "members": [{"member": "Ge(100)-(2×1), with one F on each dimer atom; site 1; (*Ge)₂(*GeF)GeF; bond to F", "r²SCAN+rVV10": -1.24, "CCSD(T) on a cluster": -0.79, "HSE06-D3(BJ)": -0.97, "rev-vdW-DF2": -1.15, "RPBE": -0.15, "ωB97M-V on a cluster": -0.92}, {"member": "Si(100)-(2×1), with one F on each dimer atom; site 1; (*Si)₂(*SiF)SiF; bond to F", "note": "Only a part of the step has a saddle."}, {"member": "Si(110), with one F on each top Si atom; site 1; (*Si)(*SiF)₂SiF; bond to F", "note": "Its own record lists a doubt.", "r²SCAN+rVV10": -0.27, "CCSD(T) on a cluster": 0.13, "HSE06-D3(BJ)": -0.07, "rev-vdW-DF2": -0.2, "RPBE": 0.89, "ωB97M-V on a cluster": -0.04}], "agreement": {"margin": 0.03, "all methods but CCSD(T) on a cluster and RPBE and ωB97M-V on a cluster": {"on_each_member's_sign": {"agree": 2, "disagree": 0}, "on_each_pair's_order": {"agree": 1, "disagree": 0}}, "all methods": {"on_each_member's_sign": {"agree": 1, "disagree": 1}, "on_each_pair's_order": {"agree": 1, "disagree": 0}}, "HSE06-D3(BJ) against r²SCAN+rVV10": {"on_each_member's_sign": {"agree": 2, "disagree": 0}, "on_each_pair's_order": {"agree": 1, "disagree": 0}, "mean_difference": 0.235, "mean_absolute_difference_as_percent_of_the_mean_size": 31.1, "mean_absolute_difference_in_changes_between_members_as_percent_of_their_mean_size": 7.2}, "rev-vdW-DF2 against r²SCAN+rVV10": {"on_each_member's_sign": {"agree": 2, "disagree": 0}, "on_each_pair's_order": {"agree": 1, "disagree": 0}, "mean_difference": 0.08, "mean_absolute_difference_as_percent_of_the_mean_size": 10.6, "mean_absolute_difference_in_changes_between_members_as_percent_of_their_mean_size": 2.1}, "CCSD(T) on a cluster against r²SCAN+rVV10": {"on_each_member's_sign": {"agree": 1, "disagree": 1}, "on_each_pair's_order": {"agree": 1, "disagree": 0}, "mean_difference": 0.425, "mean_absolute_difference_as_percent_of_the_mean_size": 56.3, "mean_absolute_difference_in_changes_between_members_as_percent_of_their_mean_size": 5.2}, "RPBE against r²SCAN+rVV10": {"on_each_member's_sign": {"agree": 1, "disagree": 1}, "on_each_pair's_order": {"agree": 1, "disagree": 0}, "mean_difference": 1.12, "mean_absolute_difference_as_percent_of_the_mean_size": 149.0, "mean_absolute_difference_in_changes_between_members_as_percent_of_their_mean_size": 7.2}, "ωB97M-V on a cluster against r²SCAN+rVV10": {"on_each_member's_sign": {"agree": 2, "disagree": 0}, "on_each_pair's_order": {"agree": 1, "disagree": 0}, "mean_difference": 0.275, "mean_absolute_difference_as_percent_of_the_mean_size": 36.4, "mean_absolute_difference_in_changes_between_members_as_percent_of_their_mean_size": 9.3}}}, {"quantity": "the adsorption energy, in eV", "methods_and_checks": ["Plane-wave PAW DFT on slabs in VASP 6.6.1, with no zero-point terms. A learned potential proposed the structures, r²SCAN+rVV10 converged them, and any other method is a single point on those. Where 17 saddles from the same search were set against experiments, mostly for small molecules on silicon and metals, r²SCAN+rVV10's energy from the gas was off by 0.38 eV on average (70% of their mean size), and too low in 16. Against seven measured activation energies of eliminations from silanes, halodisilanes and germanes in the gas, r²SCAN+rVV10 with zero-point terms was off by 0.18 eV on average (8%), and missed our mark on the changes between like reactions (0.28 eV off, or about 100% of their mean size). On those molecules ωB97M-V (7%) and CCSD(T) (5%) met our marks. The highest step of one atom's removal didn't predict the measured activation energies of eight whole etches of Si and SiO₂, and missed our mark. Three of those, all by halogens or their atoms, had a stage for which no path to a stable product was found, and the other five were off by 0.8 eV on average (about 80%). These checks, and any counts of repeated searches, are from calculations in our DFT code, another code. The quickest 26 of 28 steps that were searched afresh in both codes had the same sort of outcome, though in one a search found only a part of the path. Their r²SCAN+rVV10 barriers and other energies differed by a mean 0.018 eV (under 2%), and by at most 0.05 eV but for two reaction energies (0.13 and 0.28 eV), whose searches probably found different products. The other 2 weren't compared. RPBE has no dispersion term, so can put a state that dispersion binds, as it does a large adsorbed molecule, far too high. The methods' agreement is therefore also counted without it. A value “on a cluster” is a hybrid's on the slab, corrected to the named method on a cluster that is cut from it, and so isn't independent of that hybrid's."], "members": [{"member": "Ge(100)-(2×1), with one F on each dimer atom; site 1; (*Ge)₂(*GeF)GeF; bond to F", "r²SCAN+rVV10": -1.55, "CCSD(T) on a cluster": -1.29, "HSE06-D3(BJ)": -1.33, "rev-vdW-DF2": -1.37, "RPBE": -0.34, "ωB97M-V on a cluster": -1.36}, {"member": "Si(100)-(2×1), with one F on each dimer atom; site 1; (*Si)₂(*SiF)SiF; bond to F", "note": "Its own record lists a doubt.", "r²SCAN+rVV10": -1.19, "CCSD(T) on a cluster": -1.0, "HSE06-D3(BJ)": -1.01, "rev-vdW-DF2": -1.06, "RPBE": -0.12, "ωB97M-V on a cluster": -1.06}, {"member": "Si(110), with one F on each top Si atom; site 1; (*Si)(*SiF)₂SiF; bond to F", "note": "Its own record lists a doubt.", "r²SCAN+rVV10": -1.16, "CCSD(T) on a cluster": -0.86, "HSE06-D3(BJ)": -0.98, "rev-vdW-DF2": -1.04, "RPBE": -0.2, "ωB97M-V on a cluster": -0.98}], "agreement": {"margin": 0.03, "all methods but CCSD(T) on a cluster and RPBE and ωB97M-V on a cluster": {"on_each_member's_sign": {"agree": 3, "disagree": 0}, "on_each_pair's_order": {"agree": 2, "disagree": 0, "too_close_to_tell": 1}}, "all methods": {"on_each_member's_sign": {"agree": 3, "disagree": 0}, "on_each_pair's_order": {"agree": 2, "disagree": 1}}, "HSE06-D3(BJ) against r²SCAN+rVV10": {"on_each_member's_sign": {"agree": 3, "disagree": 0}, "on_each_pair's_order": {"agree": 2, "disagree": 0, "too_close_to_tell": 1}, "mean_difference": 0.193, "mean_absolute_difference_as_percent_of_the_mean_size": 14.9, "mean_absolute_difference_in_changes_between_members_as_percent_of_their_mean_size": 10.3}, "rev-vdW-DF2 against r²SCAN+rVV10": {"on_each_member's_sign": {"agree": 3, "disagree": 0}, "on_each_pair's_order": {"agree": 2, "disagree": 0, "too_close_to_tell": 1}, "mean_difference": 0.143, "mean_absolute_difference_as_percent_of_the_mean_size": 11.0, "mean_absolute_difference_in_changes_between_members_as_percent_of_their_mean_size": 15.4}, "CCSD(T) on a cluster against r²SCAN+rVV10": {"on_each_member's_sign": {"agree": 3, "disagree": 0}, "on_each_pair's_order": {"agree": 2, "disagree": 0, "too_close_to_tell": 1}, "mean_difference": 0.25, "mean_absolute_difference_as_percent_of_the_mean_size": 19.2, "mean_absolute_difference_in_changes_between_members_as_percent_of_their_mean_size": 28.2}, "RPBE against r²SCAN+rVV10": {"on_each_member's_sign": {"agree": 3, "disagree": 0}, "on_each_pair's_order": {"agree": 2, "disagree": 0, "too_close_to_tell": 1}, "mean_difference": 1.08, "mean_absolute_difference_as_percent_of_the_mean_size": 83.1, "mean_absolute_difference_in_changes_between_members_as_percent_of_their_mean_size": 64.1}, "ωB97M-V on a cluster against r²SCAN+rVV10": {"on_each_member's_sign": {"agree": 3, "disagree": 0}, "on_each_pair's_order": {"agree": 2, "disagree": 0, "too_close_to_tell": 1}, "mean_difference": 0.167, "mean_absolute_difference_as_percent_of_the_mean_size": 12.8, "mean_absolute_difference_in_changes_between_members_as_percent_of_their_mean_size": 15.4}}}, {"quantity": "the reaction energy, in eV", "methods_and_checks": ["Plane-wave PAW DFT on slabs in VASP 6.6.1, with no zero-point terms. A learned potential proposed the structures, r²SCAN+rVV10 converged them, and any other method is a single point on those. Where 17 saddles from the same search were set against experiments, mostly for small molecules on silicon and metals, r²SCAN+rVV10's energy from the gas was off by 0.38 eV on average (70% of their mean size), and too low in 16. Against seven measured activation energies of eliminations from silanes, halodisilanes and germanes in the gas, r²SCAN+rVV10 with zero-point terms was off by 0.18 eV on average (8%), and missed our mark on the changes between like reactions (0.28 eV off, or about 100% of their mean size). On those molecules ωB97M-V (7%) and CCSD(T) (5%) met our marks. The highest step of one atom's removal didn't predict the measured activation energies of eight whole etches of Si and SiO₂, and missed our mark. Three of those, all by halogens or their atoms, had a stage for which no path to a stable product was found, and the other five were off by 0.8 eV on average (about 80%). These checks, and any counts of repeated searches, are from calculations in our DFT code, another code. The quickest 26 of 28 steps that were searched afresh in both codes had the same sort of outcome, though in one a search found only a part of the path. Their r²SCAN+rVV10 barriers and other energies differed by a mean 0.018 eV (under 2%), and by at most 0.05 eV but for two reaction energies (0.13 and 0.28 eV), whose searches probably found different products. The other 2 weren't compared. RPBE has no dispersion term, so can put a state that dispersion binds, as it does a large adsorbed molecule, far too high. The methods' agreement is therefore also counted without it. A value “on a cluster” is a hybrid's on the slab, corrected to the named method on a cluster that is cut from it, and so isn't independent of that hybrid's."], "members": [{"member": "Ge(100)-(2×1), with one F on each dimer atom; site 1; (*Ge)₂(*GeF)GeF; bond to F", "r²SCAN+rVV10": 0.16, "CCSD(T) on a cluster": 0.11, "HSE06-D3(BJ)": 0.13, "rev-vdW-DF2": 0.15, "RPBE": 0.21, "ωB97M-V on a cluster": 0.16}, {"member": "Si(100)-(2×1), with one F on each dimer atom; site 1; (*Si)₂(*SiF)SiF; bond to F", "note": "Its own record lists a doubt.", "r²SCAN+rVV10": 0.29, "CCSD(T) on a cluster": 0.27, "HSE06-D3(BJ)": 0.25, "rev-vdW-DF2": 0.26, "RPBE": 0.34, "ωB97M-V on a cluster": 0.28}, {"member": "Si(110), with one F on each top Si atom; site 1; (*Si)(*SiF)₂SiF; bond to F", "note": "Its own record lists a doubt.", "r²SCAN+rVV10": 0.2, "CCSD(T) on a cluster": 0.19, "HSE06-D3(BJ)": 0.16, "rev-vdW-DF2": 0.18, "RPBE": 0.31, "ωB97M-V on a cluster": 0.19}], "agreement": {"margin": 0.03, "all methods but CCSD(T) on a cluster and RPBE and ωB97M-V on a cluster": {"on_each_member's_sign": {"agree": 3, "disagree": 0}, "on_each_pair's_order": {"agree": 2, "disagree": 0, "too_close_to_tell": 1}}, "all methods": {"on_each_member's_sign": {"agree": 3, "disagree": 0}, "on_each_pair's_order": {"agree": 1, "disagree": 0, "too_close_to_tell": 2}}, "HSE06-D3(BJ) against r²SCAN+rVV10": {"on_each_member's_sign": {"agree": 3, "disagree": 0}, "on_each_pair's_order": {"agree": 2, "disagree": 0, "too_close_to_tell": 1}, "mean_difference": -0.0367, "mean_absolute_difference_as_percent_of_the_mean_size": 16.9, "mean_absolute_difference_in_changes_between_members_as_percent_of_their_mean_size": 7.7}, "rev-vdW-DF2 against r²SCAN+rVV10": {"on_each_member's_sign": {"agree": 3, "disagree": 0}, "on_each_pair's_order": {"agree": 2, "disagree": 0, "too_close_to_tell": 1}, "mean_difference": -0.02, "mean_absolute_difference_as_percent_of_the_mean_size": 9.2, "mean_absolute_difference_in_changes_between_members_as_percent_of_their_mean_size": 15.4}, "CCSD(T) on a cluster against r²SCAN+rVV10": {"on_each_member's_sign": {"agree": 3, "disagree": 0}, "on_each_pair's_order": {"agree": 3, "disagree": 0}, "mean_difference": -0.0267, "mean_absolute_difference_as_percent_of_the_mean_size": 12.3, "mean_absolute_difference_in_changes_between_members_as_percent_of_their_mean_size": 30.8}, "RPBE against r²SCAN+rVV10": {"on_each_member's_sign": {"agree": 3, "disagree": 0}, "on_each_pair's_order": {"agree": 2, "disagree": 0, "too_close_to_tell": 1}, "mean_difference": 0.07, "mean_absolute_difference_as_percent_of_the_mean_size": 32.3, "mean_absolute_difference_in_changes_between_members_as_percent_of_their_mean_size": 46.2}, "ωB97M-V on a cluster against r²SCAN+rVV10": {"on_each_member's_sign": {"agree": 3, "disagree": 0}, "on_each_pair's_order": {"agree": 2, "disagree": 0, "too_close_to_tell": 1}, "mean_difference": -0.00667, "mean_absolute_difference_as_percent_of_the_mean_size": 3.1, "mean_absolute_difference_in_changes_between_members_as_percent_of_their_mean_size": 7.7}}}]}